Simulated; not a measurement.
{"formula": "CaGa2Sb2O7", "space_group": "R32", "property": "infrared spectrum", "method": {"name": "r²SCAN, from the harmonic vibrations at Γ and the Born charges", "program": "dft", "known_error": "In our tests of r²SCAN on 200 measured infrared and Raman lines of 41 crystals, half of the frequencies were within 1.6% and nine in ten within 7%, soft ones worst, but no intensity was compared with a measurement."}, "notes": ["By symmetry, the optical modes are 5A1, seen in Raman spectra alone; 6A2, seen in infrared spectra alone; and 11E, seen in both Raman and infrared spectra.", "Only a few kinds of bond are examined in naming a mode's motion, so it may also stretch others.", "The lines are at their harmonic, transverse frequencies. Stability away from Γ wasn't calculated. Intensities are areas, averaged over directions and for a mole of the formula as it's written. A relative one has the largest as 100, and is null where symmetry forbids the line. Brackets give the direction of the field that is absorbed. Only the main shares of the kinetic energy are given.", "The values leave out spin–orbit coupling.", "The remaining notes are on the crystal's structure and ground state.", "The gap in r²SCAN is typically 20 to 30% too narrow, by our tests."], "caution": "Some of these results are doubtful; see the notes after them.", "structure": {"cell": {"a": 5.334, "c": 23.166}, "sites": [["Ca", "3a", 0, 0, 0], ["Ga", "6c", 0, 0, 0.4221], ["Sb", "6c", 0, 0, 0.2237], ["O", "3b", 0, 0, 0.5], ["O", "18f", 0.0115, 0.6446, 0.9361]], "relaxed_in": "r²SCAN", "starting_structure": "a calculated one, made by putting other elements into a structure from the Materials Project or the Crystallography Open Database and relaxing it with the learned potential PET-OMat"}, "values": {"infrared_active_lines": 17, "strongest_line_cm-1": 612, "its_intensity_km_per_mol": 1957, "total_intensity_km_per_mol": 7162, "highest_polar_longitudinal_frequency_cm-1": 895, "lines": [{"frequency_cm-1": 40, "symmetry": "E (⊥ c)", "relative_intensity": 4, "raman_active": true, "kinetic_energy": "O 51%, Sb 30%, Ga 20%"}, {"frequency_cm-1": 68, "symmetry": "E (⊥ c)", "relative_intensity": 8, "raman_active": true, "kinetic_energy": "O 58%, Sb 37%"}, {"frequency_cm-1": 125, "symmetry": "A1", "relative_intensity": null, "raman_active": true, "kinetic_energy": "Sb 88%"}, {"frequency_cm-1": 140, "symmetry": "A2 (∥ c)", "relative_intensity": 0, "raman_active": false, "kinetic_energy": "Ga 59%, Sb 32%"}, {"frequency_cm-1": 176, "symmetry": "E (⊥ c)", "relative_intensity": 20, "raman_active": true, "kinetic_energy": "Ca 69%, O 16%"}, {"frequency_cm-1": 192, "symmetry": "E (⊥ c)", "relative_intensity": 0, "raman_active": true, "kinetic_energy": "O 66%, Ga 19%"}, {"frequency_cm-1": 212, "symmetry": "E (⊥ c)", "relative_intensity": 0, "raman_active": true, "kinetic_energy": "O 43%, Sb 28%, Ca 17%"}, {"frequency_cm-1": 219, "symmetry": "A2 (∥ c)", "relative_intensity": 20, "raman_active": false, "kinetic_energy": "Ca 70%, O 29%"}, {"frequency_cm-1": 254, "symmetry": "A2 (∥ c)", "relative_intensity": 0, "raman_active": false, "kinetic_energy": "O 67%, Ca 21%"}, {"frequency_cm-1": 259, "symmetry": "E (⊥ c)", "relative_intensity": 0, "raman_active": true, "kinetic_energy": "Ga 50%, O 35%"}, {"frequency_cm-1": 265, "symmetry": "A1", "relative_intensity": null, "raman_active": true, "kinetic_energy": "Ga 51%, O 47%"}, {"frequency_cm-1": 273, "symmetry": "E (⊥ c)", "relative_intensity": 37, "raman_active": true, "kinetic_energy": "O 61%, Ga 33%"}, {"frequency_cm-1": 295, "symmetry": "A1", "relative_intensity": null, "raman_active": true, "kinetic_energy": "O 58%, Ga 41%"}, {"frequency_cm-1": 521, "symmetry": "A2 (∥ c)", "relative_intensity": 53, "raman_active": false, "kinetic_energy": "O 87%"}, {"frequency_cm-1": 522, "symmetry": "E (⊥ c)", "relative_intensity": 20, "raman_active": true, "kinetic_energy": "O 83%"}, {"frequency_cm-1": 546, "symmetry": "E (⊥ c)", "relative_intensity": 82, "raman_active": true, "kinetic_energy": "O 85%"}, {"frequency_cm-1": 603, "symmetry": "A1", "relative_intensity": null, "raman_active": true, "kinetic_energy": "O 88%", "motion": "stretches Ga–O"}, {"frequency_cm-1": 607, "symmetry": "E (⊥ c)", "relative_intensity": 2, "raman_active": true, "kinetic_energy": "O 90%", "motion": "stretches Ga–O"}, {"frequency_cm-1": 612, "symmetry": "E (⊥ c)", "relative_intensity": 100, "raman_active": true, "kinetic_energy": "O 90%", "motion": "stretches Ga–O"}, {"frequency_cm-1": 689, "symmetry": "A2 (∥ c)", "relative_intensity": 2, "raman_active": false, "kinetic_energy": "O 95%", "motion": "stretches Ga–O"}, {"frequency_cm-1": 701, "symmetry": "A1", "relative_intensity": null, "raman_active": true, "kinetic_energy": "O 95%"}, {"frequency_cm-1": 874, "symmetry": "A2 (∥ c)", "relative_intensity": 18, "raman_active": false, "kinetic_energy": "O 94%", "motion": "stretches Ga–O"}]}, "ground_state": {"method": "r²SCAN", "program": "dft", "energy_above_hull_meV_per_atom": 56, "magnetic_order": "none"}, "notes_on_the_results": {"notes": ["The second strongest line, at 546 cm⁻¹, is 82% as strong as the strongest, so a small error could make them change places.", "The Born charges, as means over directions and each element's atoms, are 2.69 for Ca, 2.76 for Ga, 2.72 for Sb and −1.95 for O. A line's dipole needn't follow from the mean Born charges, since their principal values run from 2.04 to 3.06 for Sb and from −2.95 to −1.05 for O."]}, "run_times": {"this_property": ["r²SCAN DFPT Γ-point phonons, permittivity and Born charges with their ground state (12 atoms, 49 k-points, further k-points of its own for the field's response): 82 s on 4 vCPUs (Intel Xeon 6975P-C)."]}}